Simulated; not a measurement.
{"formula": "Cr3C2", "space_group": "R-3c", "property": "plasma frequency and Fermi velocity", "method": {"name": "r²SCAN", "program": "The DFT code and BoltzTraP2 26.3.1", "known_error": "In our tests on 28 metals, its plasma frequencies missed the measured ones by 13% in the median and were mostly too high, most of all in the magnets Fe and FeSn, at 1.7 and 2.6 times the measured."}, "notes": ["BoltzTraP2 interpolated the bands from 2178 irreducible k-points. The sums over the Fermi surface are at 300 K, without spin–orbit coupling, averaged over magnetic domains. The plasma frequency is Drude's, unscreened. All electrons are taken to have one mean free path λ, which isn't calculated. Correlations that make electrons heavier are left out.", "These are the figures of the magnetic order that is given, and can change much with that order.", "The remaining notes are on the crystal's structure and ground state.", "r²SCAN puts the magnetic metals Cr, Fe and Co too low in energy beside many of their compounds, so one that has been made can seem unstable, most of all where that element is among its competing phases.", "r²SCAN can give a metal moments that are too large, or that the real one lacks, and can choose the wrong order."], "caution": "The crystal's structure or ground state is in some doubt; see the notes after the results.", "structure": {"cell": {"a": 4.958, "c": 13.79}, "sites": [["Cr", "18e", 0.3155, 0, 0.25], ["C", "12c", 0, 0, 0.156]], "relaxed_in": "r²SCAN", "starting_structure": "a calculated one from the Alexandria database"}, "values": {"plasma_frequency_eV": 1.81, "rms_fermi_velocity_1e5_m_per_s": 1.48, "resistivity_times_mean_free_path_1e-16_ohm_m2": 24.7, "lowest_plasma_frequency_eV": 1.66, "highest_plasma_frequency_eV": 1.89, "resistivity_times_mean_free_path_along_best_axis_1e-16_ohm_m2": 23.8, "resistivity_times_mean_free_path_along_worst_axis_1e-16_ohm_m2": 26.6}, "ground_state": {"method": "r²SCAN", "program": "dft", "energy_above_hull_meV_per_atom": 51, "magnetic_order": "antiferromagnetic"}, "notes_on_the_results": {"notes": ["The plasma frequency is 1.89 eV in the ab plane and 1.66 along c, with a root mean square of 1.81. On their own k-mesh, these sums have 0.57 states per eV and atom at the Fermi level.", "The resistivity times λ is 23.8 × 10⁻¹⁶ Ω m² in the ab plane and 26.6 along c, with a harmonic mean of 24.7.", "The remaining notes are on the crystal's structure and ground state.", "The crystal lies 51 meV per atom above another structure of this formula, a measured one (COD 9009906) in space group Pnma.", "In its magnetic order, a distortion strains the crystal by up to 1.7% and shifts atoms by up to 0.02 Å, which is averaged out in the structure that is given."]}, "run_times": {"this_property": ["r²SCAN single point with band energies, 12 runs (20 atoms, 450 k-points, spin-polarised): from 43 s (bands at 112 k-points) to 1.7 min (bands at 320 k-points) on 16 vCPUs (Intel Xeon), summing to 13 min.", "BoltzTraP2, band interpolation and Boltzmann transport, 4 runs (20 atoms): from 3 s (18 bands, 112 irreducible k-points) to 25 s (20 bands, 2,178 irreducible k-points) on 4 vCPUs (AMD EPYC), summing to 40 s.", "Together these used 3.6 vCPU-hours."]}}